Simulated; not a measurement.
{"material": "amorphous Al₀.₆Ti₀.₄O₁.₇ on monolayer MoTe₂", "family": "amorphous insulators on monolayer channels", "design": {"channel": "MoTe2", "host": "Al", "guest": "Ti", "share": 0.4, "nitrogen": 0}, "what": "one periodic stack of amorphous Al₀.₆Ti₀.₄O₁.₇ and monolayer MoTe₂, with two interfaces", "formula": "Al34Mo12Ti23H8O101Te24", "method": "A stack is periodic, with one perfect trigonal prismatic sheet of 12 formula units between the two faces of a film of the insulator. The film was melted and quenched alone by the learned potential PET-MAD, with every mass set to 25 u, and four hydrogens on each face, which extra anions balance (two H₂O in an oxide). Restraints kept it within 21 Å, the anions apart, and each hydrogen on an anion near its face. That potential, with D3's dispersion, laid the sheet on the film and set the stack's height. Then r²SCAN+rVV10 relaxed its atoms for up to about eight steps at Γ, and r²SCAN at one other k-point lined up the sheet and the film's middle by the potentials at their atoms. The insulator's edges are medians over 6 cells of the glass alone, which PET-MAD quenched and r²SCAN relaxed. They are from PBE0 with 1/ε∞ of exact exchange, in one snapshot of PET-MAD's zero-point and 300 K vibrations. The sheet is cut from the 2H crystal, as r²SCAN+rVV10 relaxes that. Its edges are the free sheet's in HSE06, each moved as spin–orbit coupling moves r²SCAN's. The code is our DFT code, but for the crystal, the spin–orbit shifts and the glass's ε∞, which are VASP's.", "check_against_measurements": {"summary": "This method failed its check, against 20 barriers for holes by photoemission on MoS₂ and WS₂ of one or more layers. A change of insulator was 1.31 eV off (root mean square), where 0.5 was allowed and predicting no change gives 1.28. The values were 1.0 eV off, and the worst, one each of TiO₂ and ZnO, 2.5 eV. Three changes of channel on silica were 0.95 eV off, against 0.57. Six conduction edges by internal photoemission were from 0.4 eV too low to 1.4 eV too high. These figures are from before hydrogen was tethered to the anions in the melt. The channel's gap, which the barrier for electrons subtracts, is unchecked, as are the density, the permittivity and the bonds.", "properties": {}}, "caveats": ["The barriers rest on the dipoles of the film's faces, which the potential and the assumed amount of hydrogen set, and the standard errors leave that out. The potential feels no long-range field, and nothing keeps a film unpolarised. So a stack's barriers are for the film's middle, between faces whose own can differ by 2 eV. An insulator that is grown on a sheet may meet it quite differently, and its screening of the sheet's gap isn't included.", "A stack has a gap if r²SCAN gives it over 0.3 eV at its one k-point. The others are averaged in, and the mean is unsound if they are the majority.", "By our own rule, a cell is partly crystallised if its cations' strongest Bragg peak is over half a perfect crystal's. Glassy ones have 0.15 to 0.4 of it, and some lie between.", "The hybrid's gaps of these glasses can miss those of real films by about 2 eV either way. Silica's is 9.9 eV against a measured 8.9 (Afanas'ev and Stesmans, 2000).", "The quick quench leaves defects in some films, such as molecules of water, or silicon with under four anions."], "this_stack": {"electron_barrier_ev": 0.528, "hole_barrier_ev": 3.951, "r2scan_gap_at_one_k_point_ev": 0.643}, "mean_of_all_stacks": {"electron_barrier_ev": 0.632, "hole_barrier_ev": 3.848, "percent_with_a_gap": 100.0}, "partly_crystallised": false, "strongest_bragg_peak_of_the_cations": 0.158, "closest_pair_across_without_hydrogen": {"atoms": "Te–O", "angstrom": 3.0}, "hydrogens_on_no_anion": 0, "oxygens_with_two_or_more_hydrogens": 0, "quench_ps": 14.4, "structure_from_learned_potential": {"lattice_angstrom": [[12.271, 0.0, 0.0], [-6.135, 10.627, 0.0], [0.0, 0.0, 24.857]], "sites_fractional": [["Mo", 0.1816, 0.6873, 0.0798], ["Te", 0.8488, 0.3535, 0.0074], ["Te", 0.8485, 0.3572, 0.151], ["Mo", 0.3478, 0.0215, 0.0792], ["Te", 0.0167, 0.6871, 0.0057], ["Te", 0.0147, 0.69, 0.1506], ["Mo", 0.1828, 0.189, 0.0782], ["Te", 0.8488, 0.8564, 0.0052], ["Te", 0.8517, 0.8567, 0.1486], ["Mo", 0.349, 0.5235, 0.0791], ["Te", 0.0161, 0.1909, 0.0068], ["Te", 0.0158, 0.1876, 0.1505], ["Mo", 0.5163, 0.8568, 0.0791], ["Te", 0.1819, 0.5218, 0.007], ["Te", 0.1821, 0.5217, 0.1524], ["Mo", 0.5153, 0.3572, 0.0798], ["Te", 0.1848, 0.0239, 0.0049], ["Te", 0.1806, 0.0213, 0.1505], ["Mo", 0.6826, 0.6901, 0.0778], ["Te", 0.3498, 0.3574, 0.0066], ["Te", 0.3474, 0.3561, 0.1513], ["Mo", 0.8489, 0.0229, 0.0777], ["Te", 0.5152, 0.6901, 0.0066], ["Te", 0.5168, 0.691, 0.1506], ["Mo", 0.6823, 0.1889, 0.0798], ["Te", 0.3478, 0.8528, 0.008], ["Te", 0.3486, 0.855, 0.1518], ["Mo", 0.8486, 0.5227, 0.0784], ["Te", 0.5161, 0.1907, 0.0088], ["Te", 0.5148, 0.1889, 0.1516], ["Mo", 0.0172, 0.8562, 0.0767], ["Te", 0.6807, 0.5213, 0.0061], ["Te", 0.6835, 0.525, 0.151], ["Mo", 0.0161, 0.3563, 0.0798], ["Te", 0.6809, 0.0231, 0.006], ["Te", 0.6839, 0.0222, 0.1515], ["O", 0.3535, 0.5506, 0.8895], ["Ti", 0.2895, 0.6276, 0.8486], ["Ti", 0.2352, 0.6443, 0.3393], ["Al", 0.8369, 0.3703, 0.7481], ["Al", 0.0969, 0.0908, 0.4821], ["O", 0.6999, 0.8384, 0.4704], ["O", 0.6949, 0.0287, 0.6537], ["Al", 0.9827, 0.4611, 0.8592], ["Al", 0.3848, 0.2865, 0.5061], ["O", 0.3268, 0.0041, 0.5458], ["Ti", 0.2462, 0.4218, 0.7451], ["O", 0.0239, 0.17, 0.6556], ["Ti", 0.1355, 0.1024, 0.3531], ["Al", 0.0073, 0.2036, 0.5876], ["Al", 0.3655, 0.7915, 0.4592], ["Ti", 0.5429, 0.3351, 0.6029], ["Ti", 0.2991, 0.7605, 0.6685], ["O", 0.8349, 0.4557, 0.8801], ["O", 0.1069, 0.9324, 0.7348], ["O", 0.2427, 0.5654, 0.7788], ["O", 0.899, 0.2959, 0.3585], ["O", 0.0277, 0.3556, 0.8816], ["Ti", 0.6114, 0.2882, 0.4681], ["Al", 0.1244, 0.4715, 0.6291], ["O", 0.3436, 0.2755, 0.5833], ["Al", 0.0308, 0.6924, 0.3374], ["Al", 0.7536, 0.1038, 0.5892], ["O", 0.3791, 0.691, 0.2976], ["O", 0.8338, 0.71, 0.4626], ["O", 0.2498, 0.6223, 0.6146], ["O", 0.4695, 0.1695, 0.6263], ["Al", 0.4281, 0.9039, 0.7929], ["O", 0.9797, 0.7233, 0.6446], ["O", 0.5518, 0.5794, 0.4522], ["O", 0.0712, 0.9314, 0.4798], ["O", 0.3462, 0.0238, 0.6932], ["O", 0.6874, 0.631, 0.5474], ["Ti", 0.5114, 0.6002, 0.3333], ["O", 0.7223, 0.4253, 0.6042], ["Al", 0.6042, 0.6282, 0.6064], ["Al", 0.6024, 0.8608, 0.6572], ["O", 0.8875, 0.2576, 0.5858], ["O", 0.8971, 0.9035, 0.6734], ["O", 0.0671, 0.1932, 0.522], ["O", 0.0315, 0.1153, 0.8785], ["O", 0.1753, 0.4671, 0.331], ["Ti", 0.3677, 0.5208, 0.4584], ["O", 0.667, 0.2213, 0.4074], ["O", 0.8642, 0.0649, 0.7457], ["Al", 0.0138, 0.4057, 0.3129], ["Ti", 0.0123, 0.8339, 0.7961], ["O", 0.5582, 0.3837, 0.8384], ["O", 0.8593, 0.042, 0.5791], ["O", 0.8656, 0.828, 0.7806], ["O", 0.6021, 0.134, 0.7155], ["O", 0.9019, 0.58, 0.5291], ["O", 0.3812, 0.1948, 0.7558], ["O", 0.9264, 0.2372, 0.4516], ["O", 0.9939, 0.4985, 0.6183], ["O", 0.0552, 0.0194, 0.2903], ["O", 0.3796, 0.8276, 0.7312], ["O", 0.0338, 0.4313, 0.5185], ["Al", 0.6665, 0.3424, 0.8548], ["Al", 0.9668, 0.8304, 0.4275], ["O", 0.4946, 0.1018, 0.4716], ["Al", 0.4751, 0.0078, 0.5306], ["O", 0.7752, 0.0285, 0.3773], ["O", 0.8263, 0.1527, 0.8409], ["O", 0.1584, 0.3683, 0.5919], ["O", 0.6202, 0.0733, 0.5579], ["O", 0.1272, 0.6076, 0.8559], ["O", 0.9922, 0.707, 0.405], ["O", 0.74, 0.6318, 0.6454], ["Ti", 0.2937, 0.0115, 0.6194], ["Al", 0.837, 0.9025, 0.6071], ["O", 0.0414, 0.5605, 0.3192], ["O", 0.1805, 0.9903, 0.3816], ["O", 0.4491, 0.6013, 0.5869], ["O", 0.0906, 0.271, 0.7752], ["Al", 0.4091, 0.3025, 0.8105], ["O", 0.6189, 0.1957, 0.8858], ["O", 0.2467, 0.8449, 0.6293], ["O", 0.4078, 0.8413, 0.5283], ["O", 0.5166, 0.4645, 0.6234], ["O", 0.9064, 0.829, 0.5721], ["Al", 0.2769, 0.9233, 0.3739], ["O", 0.6029, 0.5297, 0.3497], ["Ti", 0.7054, 0.0629, 0.7279], ["O", 0.9796, 0.3429, 0.249], ["Al", 0.3868, 0.7033, 0.5691], ["O", 0.3137, 0.4279, 0.6797], ["O", 0.0406, 0.1045, 0.4193], ["O", 0.5954, 0.7604, 0.3599], ["O", 0.9551, 0.7426, 0.2937], ["Ti", 0.2739, 0.0224, 0.8684], ["Al", 0.271, 0.0297, 0.7496], ["O", 0.1905, 0.3883, 0.4369], ["O", 0.3448, 0.3971, 0.7908], ["Al", 0.2418, 0.9848, 0.4831], ["O", 0.3111, 0.1765, 0.856], ["Ti", 0.9923, 0.2176, 0.8427], ["O", 0.7114, 0.4645, 0.44], ["O", 0.5145, 0.5767, 0.2597], ["Al", 0.6842, 0.1482, 0.8357], ["Al", 0.8191, 0.9043, 0.7342], ["Al", 0.105, 0.6086, 0.7763], ["O", 0.2946, 0.6838, 0.4044], ["O", 0.5322, 0.301, 0.5314], ["O", 0.3904, 0.7903, 0.8431], ["O", 0.3538, 0.414, 0.5108], ["O", 0.0285, 0.7007, 0.787], ["Al", 0.9953, 0.5995, 0.669], ["O", 0.9311, 0.4833, 0.4288], ["O", 0.2802, 0.8827, 0.4456], ["Al", 0.0297, 0.8816, 0.6664], ["O", 0.3228, 0.9703, 0.8037], ["O", 0.7665, 0.3224, 0.5009], ["O", 0.059, 0.2274, 0.3381], ["Al", 0.8755, 0.5854, 0.4537], ["O", 0.6597, 0.8708, 0.7236], ["O", 0.3773, 0.5001, 0.3789], ["Ti", 0.9323, 0.1606, 0.386], ["O", 0.1462, 0.0007, 0.6265], ["O", 0.9043, 0.8765, 0.3748], ["Al", 0.5342, 0.0619, 0.4082], ["O", 0.4766, 0.3206, 0.4408], ["O", 0.3597, 0.6438, 0.4952], ["O", 0.2004, 0.7846, 0.3347], ["O", 0.9725, 0.4536, 0.7879], ["Ti", 0.3387, 0.4158, 0.6038], ["Al", 0.7254, 0.49, 0.6693], ["Ti", 0.6576, 0.883, 0.4091], ["O", 0.5914, 0.3597, 0.6942], ["O", 0.259, 0.1408, 0.4851], ["Ti", 0.4984, 0.1886, 0.7017], ["Ti", 0.9881, 0.2299, 0.712], ["Al", 0.6918, 0.6953, 0.4837], ["Ti", 0.9172, 0.8644, 0.3031], ["Al", 0.2181, 0.3651, 0.3651], ["O", 0.8523, 0.496, 0.7062], ["O", 0.6726, 0.7985, 0.6159], ["O", 0.7228, 0.2952, 0.7982], ["O", 0.8389, 0.2425, 0.7161], ["Ti", 0.9013, 0.4168, 0.5519], ["O", 0.3905, 0.0188, 0.9107], ["Al", 0.5795, 0.4705, 0.4145], ["O", 0.7765, 0.8392, 0.2662], ["O", 0.5251, 0.9126, 0.4283], ["O", 0.0982, 0.9224, 0.8565], ["O", 0.093, 0.4026, 0.695], ["O", 0.2696, 0.2541, 0.352], ["O", 0.5941, 0.0127, 0.7961], ["Ti", 0.8468, 0.6653, 0.5787], ["O", 0.4308, 0.0199, 0.3566], ["Ti", 0.8425, 0.3225, 0.4251], ["Al", 0.0732, 0.326, 0.4864], ["O", 0.4547, 0.8057, 0.631], ["O", 0.1334, 0.6465, 0.706], ["H", 0.4417, 0.7793, 0.2979], ["H", 0.5515, 0.5246, 0.2534], ["H", 0.6989, 0.7611, 0.2609], ["H", 0.9684, 0.2597, 0.2486], ["H", 0.48, 0.0888, 0.9043], ["H", 0.8405, 0.5013, 0.9128], ["H", 0.3827, 0.4972, 0.8745], ["H", 0.0491, 0.0481, 0.8706]]}, "structure_after_r2scan": {"lattice_angstrom": [[12.271, 0.0, 0.0], [-6.135, 10.627, 0.0], [0.0, 0.0, 24.857]], "sites_fractional": [["Mo", 0.2061, 0.7091, 0.0779], ["Te", 0.875, 0.379, 0.0055], ["Te", 0.8726, 0.3814, 0.1486], ["Mo", 0.3709, 0.0431, 0.0759], ["Te", 0.0412, 0.7101, 0.0038], ["Te", 0.039, 0.7137, 0.1481], ["Mo", 0.2086, 0.2104, 0.0745], ["Te", 0.8736, 0.8799, 0.0022], ["Te", 0.877, 0.8805, 0.1463], ["Mo", 0.3715, 0.5457, 0.0765], ["Te", 0.0408, 0.215, 0.0046], ["Te", 0.0419, 0.2104, 0.1469], ["Mo", 0.5428, 0.8821, 0.0764], ["Te", 0.2058, 0.5459, 0.0045], ["Te", 0.2069, 0.5446, 0.1513], ["Mo", 0.5404, 0.3823, 0.0769], ["Te", 0.2092, 0.0445, 0.0012], ["Te", 0.206, 0.0443, 0.148], ["Mo", 0.7086, 0.7127, 0.0752], ["Te", 0.3746, 0.3812, 0.0035], ["Te", 0.3708, 0.3774, 0.1483], ["Mo", 0.8723, 0.0455, 0.0751], ["Te", 0.5399, 0.7135, 0.0042], ["Te", 0.5419, 0.7147, 0.1473], ["Mo", 0.7075, 0.2117, 0.0766], ["Te", 0.3718, 0.8738, 0.0055], ["Te", 0.3742, 0.879, 0.1492], ["Mo", 0.8713, 0.5464, 0.076], ["Te", 0.5399, 0.2143, 0.0065], ["Te", 0.539, 0.212, 0.1483], ["Mo", 0.0424, 0.8807, 0.0739], ["Te", 0.7058, 0.545, 0.0029], ["Te", 0.7071, 0.548, 0.1492], ["Mo", 0.0421, 0.3816, 0.0776], ["Te", 0.7063, 0.0469, 0.0026], ["Te", 0.7092, 0.047, 0.1494], ["O", 0.3572, 0.5523, 0.8876], ["Ti", 0.2897, 0.627, 0.8484], ["Ti", 0.2249, 0.6316, 0.3411], ["Al", 0.8369, 0.3686, 0.7481], ["Al", 0.0887, 0.082, 0.4843], ["O", 0.6908, 0.8351, 0.4718], ["O", 0.6913, 0.0232, 0.6541], ["Al", 0.9839, 0.4602, 0.86], ["Al", 0.3774, 0.2791, 0.507], ["O", 0.3216, 0.9985, 0.5481], ["Ti", 0.2421, 0.4195, 0.7448], ["O", 0.022, 0.1662, 0.6563], ["Ti", 0.1175, 0.0873, 0.3533], ["Al", 0.0037, 0.2003, 0.5887], ["Al", 0.3556, 0.7827, 0.4606], ["Ti", 0.5389, 0.3281, 0.6033], ["Ti", 0.2975, 0.7562, 0.6709], ["O", 0.8361, 0.4578, 0.8778], ["O", 0.1024, 0.9307, 0.7375], ["O", 0.2416, 0.5638, 0.7781], ["O", 0.8922, 0.2874, 0.36], ["O", 0.0381, 0.3599, 0.8807], ["Ti", 0.6055, 0.2842, 0.4688], ["Al", 0.1201, 0.4683, 0.6295], ["O", 0.3337, 0.2683, 0.5839], ["Al", 0.0231, 0.6813, 0.3361], ["Al", 0.7494, 0.1002, 0.5899], ["O", 0.3681, 0.6754, 0.3], ["O", 0.8346, 0.7126, 0.46], ["O", 0.246, 0.6185, 0.6155], ["O", 0.4611, 0.1632, 0.6276], ["Al", 0.425, 0.9054, 0.7951], ["O", 0.9776, 0.7229, 0.6457], ["O", 0.5485, 0.5763, 0.4525], ["O", 0.0642, 0.9234, 0.4833], ["O", 0.339, 0.0205, 0.6956], ["O", 0.6872, 0.631, 0.546], ["Ti", 0.5055, 0.5939, 0.3332], ["O", 0.7158, 0.4117, 0.6044], ["Al", 0.6011, 0.6239, 0.6046], ["Al", 0.5985, 0.8555, 0.6584], ["O", 0.8835, 0.2543, 0.5866], ["O", 0.8915, 0.8984, 0.675], ["O", 0.0618, 0.1883, 0.5232], ["O", 0.0301, 0.1126, 0.8778], ["O", 0.1648, 0.4533, 0.3339], ["Ti", 0.3632, 0.5151, 0.4584], ["O", 0.6579, 0.2149, 0.4084], ["O", 0.8599, 0.0612, 0.7455], ["Al", 0.0055, 0.3937, 0.3126], ["Ti", 0.0068, 0.8293, 0.7987], ["O", 0.5567, 0.3827, 0.837], ["O", 0.8552, 0.0387, 0.5807], ["O", 0.8611, 0.8256, 0.7824], ["O", 0.5962, 0.1287, 0.7135], ["O", 0.8972, 0.5776, 0.5289], ["O", 0.3775, 0.1923, 0.7569], ["O", 0.9182, 0.2309, 0.4536], ["O", 0.9914, 0.498, 0.6181], ["O", 0.0497, 0.0109, 0.2895], ["O", 0.3786, 0.8291, 0.7326], ["O", 0.0286, 0.4279, 0.5185], ["Al", 0.6681, 0.3461, 0.8536], ["Al", 0.976, 0.8343, 0.4229], ["O", 0.4892, 0.0974, 0.4736], ["Al", 0.4691, 0.002, 0.532], ["O", 0.7626, 0.0226, 0.3791], ["O", 0.831, 0.1616, 0.8378], ["O", 0.1526, 0.3649, 0.5919], ["O", 0.6145, 0.0673, 0.5592], ["O", 0.127, 0.6078, 0.8541], ["O", 0.9867, 0.6986, 0.4037], ["O", 0.7376, 0.6242, 0.6429], ["Ti", 0.2874, 0.0053, 0.6221], ["Al", 0.8336, 0.8996, 0.6088], ["O", 0.0336, 0.5487, 0.3195], ["O", 0.1461, 0.9591, 0.3851], ["O", 0.4457, 0.598, 0.5875], ["O", 0.0882, 0.2677, 0.7749], ["Al", 0.4064, 0.3011, 0.8113], ["O", 0.6247, 0.2015, 0.8857], ["O", 0.2437, 0.8398, 0.6314], ["O", 0.4013, 0.8352, 0.5295], ["O", 0.5135, 0.4593, 0.6202], ["O", 0.9042, 0.8297, 0.572], ["Al", 0.2592, 0.9101, 0.3769], ["O", 0.5984, 0.5252, 0.3499], ["Ti", 0.7012, 0.0605, 0.728], ["O", 0.969, 0.3257, 0.2502], ["Al", 0.382, 0.6986, 0.5702], ["O", 0.3106, 0.4257, 0.679], ["O", 0.0262, 0.0912, 0.4225], ["O", 0.5835, 0.7518, 0.3633], ["O", 0.9471, 0.7325, 0.2933], ["Ti", 0.2723, 0.0246, 0.8739], ["Al", 0.2661, 0.0268, 0.7533], ["O", 0.1849, 0.3793, 0.4384], ["O", 0.3383, 0.3914, 0.7896], ["Al", 0.2321, 0.9753, 0.4875], ["O", 0.3073, 0.1755, 0.8565], ["Ti", 0.9953, 0.2188, 0.8433], ["O", 0.7062, 0.4611, 0.441], ["O", 0.5105, 0.576, 0.26], ["Al", 0.6857, 0.1507, 0.8356], ["Al", 0.8137, 0.9001, 0.7362], ["Al", 0.1025, 0.6067, 0.7771], ["O", 0.284, 0.6723, 0.4067], ["O", 0.5231, 0.2907, 0.5322], ["O", 0.391, 0.7892, 0.8436], ["O", 0.3519, 0.4101, 0.5113], ["O", 0.0232, 0.6967, 0.7858], ["Al", 0.994, 0.5988, 0.6693], ["O", 0.9244, 0.4774, 0.4296], ["O", 0.2685, 0.8731, 0.4486], ["Al", 0.0256, 0.8785, 0.6702], ["O", 0.3185, 0.9679, 0.8063], ["O", 0.7608, 0.3185, 0.502], ["O", 0.0487, 0.2125, 0.3406], ["Al", 0.8714, 0.5843, 0.4529], ["O", 0.6546, 0.8669, 0.7248], ["O", 0.3711, 0.4872, 0.3796], ["Ti", 0.9214, 0.1505, 0.3885], ["O", 0.14, 0.9945, 0.6285], ["O", 0.8978, 0.8717, 0.3722], ["Al", 0.5214, 0.0562, 0.4092], ["O", 0.472, 0.317, 0.4419], ["O", 0.3543, 0.637, 0.4962], ["O", 0.1928, 0.7732, 0.3363], ["O", 0.9716, 0.4502, 0.7882], ["Ti", 0.3341, 0.4113, 0.6036], ["Al", 0.7225, 0.483, 0.6684], ["Ti", 0.6449, 0.8768, 0.4107], ["O", 0.5852, 0.3561, 0.6931], ["O", 0.2521, 0.1331, 0.4859], ["Ti", 0.4923, 0.1849, 0.7029], ["Ti", 0.9839, 0.2249, 0.7128], ["Al", 0.692, 0.6952, 0.4818], ["Ti", 0.9077, 0.8534, 0.3007], ["Al", 0.2107, 0.3528, 0.367], ["O", 0.8503, 0.4921, 0.7051], ["O", 0.6695, 0.7932, 0.6173], ["O", 0.7189, 0.2946, 0.7962], ["O", 0.8346, 0.2387, 0.7159], ["Ti", 0.8962, 0.4133, 0.5522], ["O", 0.4024, 0.029, 0.9075], ["Al", 0.5744, 0.4668, 0.4148], ["O", 0.7623, 0.8252, 0.2684], ["O", 0.5117, 0.9063, 0.4287], ["O", 0.0955, 0.9206, 0.8567], ["O", 0.0878, 0.3986, 0.6951], ["O", 0.2561, 0.2361, 0.3549], ["O", 0.5926, 0.0141, 0.7967], ["Ti", 0.8469, 0.6675, 0.5779], ["O", 0.411, 0.018, 0.3609], ["Ti", 0.8357, 0.317, 0.4253], ["Al", 0.0665, 0.32, 0.4874], ["O", 0.4512, 0.8008, 0.6321], ["O", 0.1305, 0.6427, 0.7066], ["H", 0.4252, 0.7627, 0.2915], ["H", 0.5466, 0.5245, 0.2498], ["H", 0.6896, 0.7507, 0.2546], ["H", 0.9671, 0.2464, 0.2487], ["H", 0.4923, 0.1018, 0.9021], ["H", 0.8387, 0.4967, 0.9122], ["H", 0.3338, 0.4647, 0.8849], ["H", 0.0386, 0.0383, 0.8735]]}, "definitions": "The barrier for holes is the channel's valence edge less the insulator's, and that for electrons is the insulator's conduction edge less the channel's. By our own rule, the glass's valence edge passes over one filled level for every 20 anions, which in oxides usually puts it 0.2 to 0.7 eV under the highest, and with nitrogen can put it further. Its conduction edge passes over up to as many empty levels that are spread over fewer than ten atoms.", "run_times": ["r²SCAN and HSE06 on the channel in our DFT code, 2 runs (3 to 12 atoms): 17 to 235 s each on 16 vCPUs (AMD EPYC, Intel Xeon).", "melt, quench and vibrations of the glass with PET-MAD, 6 runs (116 atoms): 2,642 to 3,675 s each on 4 vCPUs (AMD EPYC).", "r²SCAN relaxation of the glass in our DFT code, 6 runs (116 atoms): 158 to 396 s each on 16 vCPUs (AMD EPYC, Intel Xeon).", "levels of the glass in our DFT code, once with HSE06 and twice with dielectric-dependent PBE0, 6 runs (116 atoms): 231 to 496 s each on 16 vCPUs (AMD EPYC, Intel Xeon).", "melt and quench of the film with PET-MAD, 16 runs (166 atoms): 1,756 to 3,753 s each on 4 vCPUs (AMD EPYC, Intel Xeon).", "relaxation of the sheet on the film with PET-MAD and D3, 16 runs (202 atoms): 472 to 1,254 s each on 4 vCPUs (AMD EPYC).", "r²SCAN+rVV10 relaxation of the stack in our DFT code, 16 runs (202 atoms): 132 to 558 s each on 16 vCPUs (AMD EPYC, Intel Xeon)."]}